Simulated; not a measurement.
{"formula": "Zn3Fe9(PO4)8", "space_group": "P-1", "property": "orbital make-up of the electronic states", "method": {"name": "r²SCAN+U (U = 2.5 eV on Fe), with Löwdin's projections of the states", "program": "our DFT code", "known_error": "In our tests on eleven compounds of Cr to Ni, VASP's U, which acts on other orbitals than our DFT code's, gave the d states 1 to 9 points more of the valence edge, in one made the lowest empty state another band's, and moved the d states' centre up by up to 0.4 eV and the anion's p down by up to 0.6 in the five where those were compared, while another choice of orbitals often changes a share by 10 to 60% of itself."}, "notes": ["Our DFT code projects the states on free atoms' orbitals, made orthogonal by Löwdin's method, and our own script averages over energy, so counts and shares are approximate.", "A shell's centre is the mean energy of the middle 80% of its filled states, over all its element's atoms, and its marks are the means around their 10% and 90% points. Its count includes its share of the bonds, so a formally empty shell has one too.", "What a shell has below the lowest energy that is counted, as in the 2s bands of N, O and F, is left out, so its count can be short.", "In our tests against measurement (in arXiv:1505.05245 and arXiv:2007.11150), r²SCAN put the d states of Zn and Cd 1.6 to 3.2 eV too high.", "Energies are from the valence-band top, and states are counted down to −12 eV, or −17 for Zn 3d. A shell may have gaps between its marks, so its centre is a mean and needn't be a level. Weight in a distant band can pull a mark far out, and the centre too.", "The U lowers the filled states of the shell that it acts on and raises the empty ones, so these figures depend on its size.", "The shares of the highest filled and the lowest empty state are means over any states that are degenerate with them. Those within 0.3 eV can differ, since a flatter band nearby can outweigh that state.", "The rest of the states lies in shells that aren't named, such as most elements' outer s, or in no orbital, as between the atoms. At the lowest empty state it is so large that the named shells are a poor description. Most metals' empty p shells aren't projected on, so their neighbours' counts and shares take in part of that weight.", "The remaining notes are on the crystal's structure and ground state.", "In our tests on oxides, the gap in r²SCAN with a U missed measured ones by 0.5 eV on average, and was about as often too wide as too narrow.", "r²SCAN+U can choose the wrong magnetic order, or give one to a crystal that really has none."], "caution": "The crystal's structure or ground state is in some doubt; see the notes after the results.", "structure": {"cell": {"a": 6.041, "b": 9.523, "c": 10.443, "alpha": 89.88, "beta": 89.14, "gamma": 89.81}, "sites": [["Zn", "1a", 0, 0, 0], ["Zn", "2i", -0.0006, 0.7499, 0.5003], ["Fe", "1c", 0, 0.5, 0], ["Fe", "2i", 0.2616, 0.2599, 0.7818], ["Fe", "2i", 0.265, 0.491, 0.2822], ["Fe", "2i", 0.2648, 0.9895, 0.283], ["Fe", "2i", 0.2654, 0.7607, 0.7817], ["P", "2i", 0.2372, 0.0352, 0.5987], ["P", "2i", 0.2367, 0.2134, 0.0994], ["P", "2i", 0.2372, 0.5353, 0.599], ["P", "2i", 0.2412, 0.7172, 0.0998], ["O", "2i", 0.0265, 0.6094, 0.6607], ["O", "2i", 0.0267, 0.1097, 0.6599], ["O", "2i", 0.0269, 0.1397, 0.1615], ["O", "2i", 0.0325, 0.6436, 0.1629], ["O", "2i", 0.2189, 0.3739, 0.1024], ["O", "2i", 0.2235, 0.8774, 0.1033], ["O", "2i", 0.2209, 0.3751, 0.6021], ["O", "2i", 0.2207, 0.8749, 0.602], ["O", "2i", 0.2463, 0.0949, 0.4616], ["O", "2i", 0.2458, 0.595, 0.4619], ["O", "2i", 0.2443, 0.1548, 0.9622], ["O", "2i", 0.2484, 0.6594, 0.9626], ["O", "2i", 0.4278, 0.5891, 0.6814], ["O", "2i", 0.4273, 0.0889, 0.6813], ["O", "2i", 0.428, 0.1601, 0.1817], ["O", "2i", 0.4326, 0.6615, 0.1811]], "relaxed_in": "r²SCAN+U (U = 2.5 eV on Fe)", "starting_structure": "a calculated one from the Materials Project"}, "values": {"filled_shells": {"Zn 3d": {"electrons_per_atom": 10.0, "centre_eV": -5.76, "lower_mark_eV": -7.0, "upper_mark_eV": -3.9}, "Fe 3d": {"electrons_per_atom": 6.2, "centre_eV": -3.22, "lower_mark_eV": -6.1, "upper_mark_eV": -0.3}, "P 3p": {"electrons_per_atom": 1.0, "centre_eV": -6.89, "lower_mark_eV": -8.0, "upper_mark_eV": -3.9}, "O 2p": {"electrons_per_atom": 5.1, "centre_eV": -4.72, "lower_mark_eV": -8.0, "upper_mark_eV": -2.1}}, "shares_within_0.3_eV_of_the_valence_band_top_percent": {"Fe 3d": 92, "O 2p": 6, "the rest": 1}, "shares_within_0.3_eV_of_the_conduction_band_bottom_percent": {"Fe 3d": 83, "O 2p": 3, "the rest": 14}, "shares_of_the_highest_filled_state_percent": {"Fe 3d": 91, "O 2p": 7, "the rest": 1}, "shares_of_the_lowest_empty_state_percent": {"Fe 3d": 18, "O 2p": 2, "P 3p": 1, "the rest": 79}, "other_spins_edge_below_the_valence_band_top_eV": 0.01, "other_spins_edge_above_the_conduction_band_bottom_eV": 0.02, "top_and_bottom_have_opposite_spins": false}, "ground_state": {"method": "r²SCAN+U", "program": "our DFT code", "energy_above_hull_meV_per_atom": 6, "magnetic_order": "ferrimagnetic", "kind_of_order_is_decided_in_this_method": false}, "notes_on_the_results": {"notes": ["The remaining notes are on the crystal's structure and ground state.", "The magnetic order is undecided, since most of the net moment is that of Fe spins, alone or in chains or layers, on which the other spins' couplings largely cancel, and no order was obtained that differs only in that these alternate.", "The electrons with a U may settle in several states, and this is the lowest that a search found in this cell."]}, "run_times": {"this_property": ["Our DFT code, r²SCAN+U single point with density of states (52 atoms, 36 k-points, 324-point k-mesh for the density of states, spin-polarised): 15 min on 16 vCPUs (AMD EPYC)."]}}